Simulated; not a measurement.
{"material": "amorphous Ge₃₈Sb₈Te₅₄", "family": "selector and phase-change alloys", "design": {"base": "Te", "second": "Ge", "second_percent": 38, "third": "Sb", "third_percent": 8, "fourth": null, "fourth_percent": 0}, "nominal_atomic_percent": {"Ge": 38.0, "Sb": 8.0, "Te": 54.0}, "method": "One cell of this glass, which learned potentials quenched from the melt and DFT then relaxed. One cell's values scatter about the glass's. The melts were cooled under a load, which was chosen to bring six trial glasses near their measured densities. So fast a quench leaves more disorder than a real glass has, and the composition may really crystallise or unmix. The cells were relaxed in r²SCAN+rVV10 at one k-point, without spin, first by VASP and then more tightly by our DFT code, which moved this cell's atoms by up to 1.36 Å. The density, the neighbours, the spectrum and HSE06's levels are our DFT code's, of the cells as it left them. The moduli, the formation energy and any dielectric constant are VASP's, of the cells as VASP had left them. A cell counts as relaxed if no force is over 0.15 eV/Å. A learned potential proposes how the ions follow a strain or a field, and directions in which it slides are pinned. That can leave one cell's modulus a fifth too high. The moduli are Voigt's averages, an upper bound. Neighbours are counted within 0.4 Å of the sum of their covalent radii but not across four-membered rings, and their means are over the atoms. The mean bond length averages each kind of bond's median. The formation energy is from the elements' crystals and molecules, whose runs had their own cutoff and k-meshes, with no correction. The electrons' responses are plain r²SCAN's. The spectrum is our DFT code's, of independent electrons on a 2×2×2 mesh, with the empty bands raised by HSE06's shift. Tauc's line is fitted where α is 100,000 to 400,000 per cm. The index is at 1550 nm, from that spectrum alone. The index leaves out the defects' absorption, below the Tauc gap or under 0.25 eV in r²SCAN. A nearly gapless cell's index can be a fifth from the others'. In plain r²SCAN this cell's gap is 0.54 eV at Γ, but 0.35 eV on the spectrum's mesh, so a gap at Γ overstates its band gap.", "check_against_measurements": {"summary": "Against measurements on chalcogenide films and glasses, this method's mean error, and its root-mean-square error in a change, were: density 3% low and 4% (32 cases, and 1 with no value); Young's modulus 14% low and 20% (32 cases); index 7% high and 11% (18 cases); dielectric constant κ 4% high and 24% (8 cases, and 2 with no value); Tauc gap 22% low and 29% (27 cases). Over amorphous materials of all sorts, they were 1% high and 2% for 50 bond lengths, and 1% high and 13% for 53 coordination numbers. Between like materials the Tauc gap did no better than predicting no change. There were too few cases to judge dielectric constant κ. No formation energy or thermal conductivity was compared. The check didn't have our DFT code's relaxation, spectra and levels, so the errors with those are untested.", "properties": {"density": {"bar": "met", "least_change_taken_as_resolved": "10%"}, "Young's modulus": {"bar": "missed, with an error in a change of 20%, against a bar of 13% and 44% for predicting no change", "least_change_taken_as_resolved": "22%"}, "refractive index": {"bar": "missed, with an error in a change of 11%, against a bar of 3.5% and 22% for predicting no change", "least_change_taken_as_resolved": "13%"}, "mean bond length": {"bar": "missed, with an error in a change of 2.7% among films, against a bar of 2% and 22% for predicting no change", "least_change_taken_as_resolved": "4%"}, "mean coordination number": {"bar": "missed, with an error in a change of 13% (15% among films), against a bar of 10% and 69% for predicting no change", "least_change_taken_as_resolved": "17%"}}, "failed": {"Tauc gap, between like materials": "an error in a change of 29%, against a bar of 9% and 24% for predicting no change"}}, "atoms_in_the_cell": {"Ge": 38, "Sb": 8, "Te": 54}, "density_g_per_cm3": 5.567, "youngs_modulus_gpa": null, "mean_coordination": 2.88, "mean_bond_length_angstrom": 2.735, "formation_energy_ev_per_atom": 0.064, "refractive_index": 5.028, "tauc_gap_ev": null, "bulk_modulus_gpa": null, "shear_modulus_gpa": null, "hse06_gap_between_levels_at_gamma_ev": 0.754, "failures": ["It gave no response to a field. As VASP had left it, its gap in r²SCAN is under 0.25 eV on the spectrum's finer mesh, which is too narrow for a finite field, and its response is left out."], "structure_from_the_learned_potential": {"cubic_cell_side_angstrom": 14.564, "positions_angstrom": {"Ge": [[11.558, 10.764, 14.422], [6.506, 3.813, 2.775], [6.052, 9.927, 9.565], [8.466, 9.894, 12.097], [2.662, 3.213, 8.036], [12.343, 13.563, 11.438], [3.166, 2.012, 1.552], [9.433, 7.799, 2.79], [13.032, 3.652, 11.197], [3.211, 12.18, 4.864], [5.655, 0.46, 9.004], [13.324, 13.124, 7.895], [5.072, 9.236, 11.923], [10.736, 13.601, 0.135], [6.847, 13.436, 5.149], [13.662, 1.093, 7.771], [1.847, 14.413, 10.332], [11.018, 5.663, 4.551], [8.182, 0.938, 0.882], [2.751, 7.158, 14.084], [0.067, 1.656, 13.632], [10.69, 0.18, 4.104], [4.89, 12.977, 11.432], [10.891, 5.141, 9.24], [8.003, 2.301, 7.258], [2.436, 10.935, 14.191], [5.669, 3.52, 13.402], [14.483, 10.106, 2.618], [3.012, 5.724, 4.009], [9.626, 3.001, 12.399], [1.599, 7.601, 2.911], [4.085, 5.463, 12.712], [9.054, 12.75, 4.056], [6.028, 9.624, 4.906], [1.27, 6.42, 10.212], [3.67, 9.063, 8.227], [14.196, 12.971, 4.191], [7.009, 5.795, 4.252]], "Sb": [[6.539, 1.193, 3.403], [13.074, 9.028, 9.869], [14.333, 5.665, 6.288], [11.899, 10.153, 5.758], [8.985, 6.844, 5.859], [7.32, 6.088, 10.856], [4.769, 12.989, 7.35], [12.481, 6.917, 0.88]], "Te": [[6.985, 2.963, 11.232], [6.937, 11.232, 7.025], [2.361, 8.992, 12.136], [6.328, 7.324, 13.315], [10.336, 4.969, 2.163], [5.121, 11.33, 13.645], [9.24, 10.073, 4.535], [0.627, 1.972, 1.67], [1.491, 3.829, 4.955], [4.932, 5.906, 5.816], [1.844, 13.513, 13.134], [14.012, 1.09, 10.62], [3.214, 2.336, 10.696], [5.525, 11.858, 3.357], [7.75, 4.03, 0.432], [14.255, 12.138, 10.16], [6.789, 7.615, 2.419], [8.319, 0.174, 8.708], [12.133, 3.868, 6.069], [9.18, 2.324, 4.863], [8.398, 4.907, 8.003], [10.868, 1.302, 1.693], [10.019, 8.494, 0.291], [4.127, 4.541, 1.819], [1.521, 12.346, 2.445], [11.667, 7.781, 7.631], [0.906, 5.824, 0.87], [3.609, 8.695, 1.484], [12.254, 11.719, 3.01], [3.277, 11.597, 9.428], [11.068, 10.599, 11.763], [13.957, 9.444, 0.04], [4.171, 6.159, 10.141], [13.428, 6.835, 11.627], [0.23, 4.35, 8.765], [4.662, 1.181, 14.133], [3.736, 0.911, 3.792], [13.26, 0.766, 4.774], [1.011, 8.314, 8.241], [8.549, 12.661, 1.426], [10.903, 12.209, 7.433], [1.744, 0.689, 7.372], [7.358, 12.07, 10.654], [5.437, 2.215, 6.967], [13.637, 13.407, 13.847], [12.43, 3.259, 13.789], [10.797, 2.477, 9.988], [0.299, 11.617, 6.353], [12.809, 7.473, 3.74], [8.371, 8.599, 9.685], [10.061, 5.961, 11.764], [1.687, 3.903, 12.435], [3.306, 9.499, 5.467], [9.009, 0.183, 12.922]]}}, "structure_relaxed_by_dft": {"cubic_cell_side_angstrom": 14.689, "positions_angstrom": {"Ge": [[11.829, 10.8, 0.144], [6.551, 3.999, 2.97], [6.202, 9.685, 9.608], [8.495, 9.994, 12.186], [2.638, 3.032, 7.644], [12.506, 14.241, 11.791], [3.148, 2.321, 1.646], [9.547, 8.092, 3.229], [12.471, 3.48, 11.312], [3.249, 12.501, 4.394], [5.275, 0.762, 8.124], [13.233, 13.276, 8.105], [5.234, 8.969, 11.914], [10.542, 13.245, 14.104], [6.802, 13.396, 4.844], [13.448, 1.128, 8.049], [1.534, 14.008, 10.351], [11.236, 5.599, 4.658], [8.001, 0.182, 1.119], [2.896, 7.148, 14.163], [0.232, 1.819, 13.804], [10.702, 14.628, 3.904], [5.264, 13.047, 11.688], [11.858, 5.767, 10.29], [8.177, 2.496, 7.106], [2.649, 10.903, 14.301], [5.79, 3.658, 13.808], [14.616, 10.185, 2.637], [3.032, 6.118, 4.092], [9.334, 2.42, 12.848], [1.656, 7.854, 2.752], [4.204, 5.385, 12.904], [9.054, 12.636, 3.985], [5.715, 9.85, 4.683], [1.675, 6.094, 10.603], [3.89, 9.682, 7.827], [14.159, 12.978, 4.365], [6.965, 6.021, 4.466]], "Sb": [[6.408, 1.329, 3.769], [14.202, 9.057, 9.156], [14.532, 5.78, 6.527], [11.953, 10.34, 5.972], [9.114, 6.593, 6.035], [7.767, 6.016, 11.127], [3.873, 13.255, 7.245], [12.405, 6.803, 1.04]], "Te": [[6.993, 3.006, 11.607], [6.342, 11.805, 6.945], [2.499, 9.024, 12.248], [6.64, 7.319, 13.494], [10.894, 4.627, 2.286], [5.32, 11.209, 13.67], [9.19, 10.155, 5.02], [0.598, 2.192, 1.743], [1.419, 4.207, 4.811], [4.875, 6.497, 6.012], [1.934, 13.552, 13.052], [14.244, 1.432, 10.741], [3.79, 1.932, 9.932], [5.427, 12.027, 2.907], [7.822, 4.315, 0.684], [13.971, 12.329, 10.474], [6.93, 7.915, 2.661], [7.855, 0.392, 8.624], [12.44, 3.913, 6.247], [9.431, 2.23, 4.791], [9.124, 4.681, 8.22], [10.639, 0.863, 1.464], [10.152, 8.654, 0.654], [4.205, 4.822, 2.013], [1.318, 12.705, 2.485], [11.969, 8.008, 7.78], [1.002, 5.953, 0.818], [3.763, 8.768, 1.338], [12.315, 11.73, 3.027], [3.397, 11.789, 9.792], [10.988, 11.063, 12.215], [14.186, 9.516, 0.082], [4.609, 6.23, 10.419], [13.743, 7.38, 11.424], [0.542, 4.258, 8.898], [4.586, 1.401, 14.366], [3.552, 0.974, 3.799], [13.104, 0.609, 4.875], [1.89, 7.839, 8.134], [8.634, 12.189, 1.391], [10.824, 12.359, 7.595], [1.217, 0.796, 6.964], [7.424, 11.949, 10.506], [5.637, 2.728, 6.258], [13.998, 13.756, 14.033], [12.659, 3.259, 13.923], [10.426, 2.069, 10.399], [0.203, 11.771, 6.649], [12.888, 7.541, 3.836], [8.684, 8.601, 9.812], [10.313, 5.756, 12.543], [2.015, 3.949, 12.416], [2.964, 9.869, 5.051], [8.243, 14.477, 13.116]]}}, "structure_as_vasp_had_left_it": {"cubic_cell_side_angstrom": 14.647, "positions_angstrom": {"Ge": [[11.7, 10.794, 0.0], [6.513, 3.863, 2.817], [6.173, 9.933, 9.506], [8.61, 9.793, 12.054], [2.658, 3.282, 7.918], [12.511, 13.715, 11.526], [3.155, 2.133, 1.544], [9.473, 7.85, 2.944], [12.891, 3.63, 11.258], [3.241, 12.258, 4.541], [5.425, 0.666, 8.621], [13.459, 13.115, 8.038], [5.114, 9.187, 11.887], [10.794, 13.603, 0.038], [6.825, 13.294, 5.003], [13.647, 1.029, 7.962], [1.955, 14.624, 10.451], [11.168, 5.628, 4.581], [8.228, 0.815, 1.01], [2.777, 7.249, 14.137], [0.039, 1.693, 13.804], [10.784, 0.072, 4.083], [5.125, 13.037, 11.486], [10.976, 5.037, 9.478], [8.14, 2.324, 7.167], [2.54, 11.062, 14.255], [5.694, 3.632, 13.462], [14.597, 10.119, 2.66], [3.082, 5.877, 4.116], [9.499, 2.91, 12.51], [1.689, 7.71, 2.897], [4.112, 5.561, 12.759], [9.109, 12.741, 4.1], [5.899, 9.523, 4.968], [1.295, 6.504, 10.373], [3.642, 9.024, 8.106], [14.233, 12.93, 4.284], [7.067, 5.82, 4.36]], "Sb": [[6.437, 1.19, 3.727], [13.097, 9.317, 9.861], [14.466, 5.773, 6.356], [11.959, 10.124, 5.89], [9.159, 6.834, 5.927], [7.419, 6.118, 10.884], [4.396, 13.026, 7.367], [12.451, 6.897, 0.876]], "Te": [[6.984, 2.933, 11.306], [6.789, 11.508, 7.069], [2.377, 9.127, 12.236], [6.459, 7.342, 13.367], [10.42, 4.982, 2.188], [5.193, 11.4, 13.659], [9.276, 10.137, 4.777], [0.591, 2.022, 1.761], [1.567, 3.933, 4.995], [4.996, 6.138, 5.967], [1.939, 13.705, 13.234], [14.176, 1.179, 10.768], [3.24, 2.471, 10.662], [5.548, 11.687, 3.186], [7.673, 4.313, 0.459], [14.453, 12.211, 10.341], [6.813, 7.755, 2.606], [8.108, 0.211, 8.696], [12.346, 3.889, 6.103], [9.386, 2.268, 4.83], [8.472, 4.881, 8.008], [10.975, 1.182, 1.679], [10.029, 8.619, 0.414], [4.139, 4.655, 1.938], [1.402, 12.517, 2.39], [11.767, 7.687, 7.59], [0.899, 5.918, 0.758], [3.682, 8.772, 1.401], [12.317, 11.669, 3.039], [3.46, 11.616, 9.646], [11.169, 10.732, 11.938], [14.062, 9.445, 0.096], [4.318, 6.414, 10.18], [13.549, 7.292, 11.648], [0.316, 4.403, 8.814], [4.754, 1.3, 14.284], [3.609, 0.73, 3.659], [13.271, 0.619, 4.931], [1.038, 8.373, 8.342], [8.639, 12.665, 1.488], [11.026, 12.147, 7.669], [1.624, 0.779, 7.336], [7.516, 12.033, 10.698], [5.567, 2.28, 6.361], [13.792, 13.55, 13.941], [12.483, 3.28, 13.89], [10.724, 2.333, 10.109], [0.378, 11.67, 6.467], [12.905, 7.472, 3.713], [8.566, 8.571, 9.607], [10.045, 5.805, 12.001], [1.759, 4.019, 12.552], [3.122, 9.563, 5.282], [8.832, 0.057, 13.096]]}}, "electronic_dielectric_constant": null, "notes_on_the_results": {"why_null": "Values of tauc_gap_ev that aren't known to be sound are left out. Values of youngs_modulus_gpa, bulk_modulus_gpa and shear_modulus_gpa that aren't known to be sound are left out."}, "run_times": ["melt and quench on a learned NEP in LAMMPS, and an anneal on PET-MAD-S 1.6, 6 runs (100 atoms): 906 to 1,133 s each on 4 vCPUs (AMD EPYC).", "r²SCAN+rVV10 relaxation in our DFT code, 5 runs (100 atoms): 73 to 218 s each on 8 vCPUs (AMD EPYC).", "r²SCAN optical spectrum and HSE06 levels in our DFT code, 5 runs (100 atoms): 115 to 226 s each on 16 vCPUs (AMD EPYC)."]}